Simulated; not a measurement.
{"formula": "CaRuGe", "space_group": "P4/nmm", "property": "band gap", "method": {"name": "HSE06, without phonons or spin–orbit coupling", "program": "dft", "known_error": "In our tests HSE06 closed several narrow gaps, of up to 0.3 eV, and an optical one of 0.75 eV. A zero can also be false where the real crystal has a lower symmetry."}, "structure": {"origin_choice": 2, "cell": {"a": 4.318, "c": 6.632}, "sites": [["Ca", "2c", 0.25, 0.25, 0.3138], ["Ru", "2a", 0.75, 0.25, 0], ["Ge", "2c", 0.25, 0.25, 0.8155]], "relaxed_in": "r²SCAN", "starting_structure": "a calculated one from the Open Quantum Materials Database"}, "values": {"band_gap_eV": 0.0}, "ground_state": {"method": "r²SCAN", "program": "dft", "energy_above_hull_meV_per_atom": 0, "band_gap_eV": 0.0, "magnetic_order": "none"}, "run_times": {"this_property": ["HSE06 single point with band energies (6 atoms, 128 k-points, bands at 1 k-point): 18 s on 16 vCPUs (AMD EPYC)."]}}